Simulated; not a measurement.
{"formula": "Rb3TcCl7", "space_group": "Cm", "property": "refractive index and optical absorption", "method": {"name": "r²SCAN+rVV10 by independent particles, moved to HSE06's gap, without excitons, local fields, phonons or spin–orbit coupling", "program": "dft", "known_error": "We have no test on magnets, and in our tests on 54 other crystals with direct gaps over 1.2 eV, it missed the refractive index measured below the gap by 3% on average."}, "notes": ["In a magnet one shift for all transitions is crude, and those within an ion's own shell, which colour many such crystals, are missing.", "The onsets share the error of HSE06's gap. In our one test on a magnet of a 4d or 5d metal HSE06's gap was about 2 eV wider than the measured one, and in 44 magnetic insulators of 3d metals it missed by 0.7 eV on average.", "The remaining notes are on the crystal's structure and ground state.", "Without a U, the gap in r²SCAN+rVV10 of a compound with moments on an open d shell can be several times too narrow.", "r²SCAN+rVV10 can choose the wrong magnetic order, or give one to a crystal that really has none."], "values": {"refractive_index_at_long_wavelengths": 1.78, "electronic_permittivity": 3.17, "refractive_index_at_589_nm": 1.84, "refractive_index_at_589_nm_by_polarisation": {"at 15° from c": 1.82, "at 32° from a": 1.85, "along b": 1.85}, "birefringence_at_long_wavelengths": 0.02, "birefringence_at_589_nm": 0.029, "abbe_number": 15, "onset_of_direct_absorption_at_1_per_μm_eV": 3.2, "onset_above_band_gap_eV": 0.02, "onset_of_direct_absorption_at_10_per_μm_eV": 3.6, "direct_absorption_at_589_nm_per_μm": 0, "efficiency_of_an_ideal_solar_cell_0.5_μm_thick_by_direct_absorption_percent": 2.8}, "structure": {"cell": {"a": 8.866, "b": 9.497, "c": 8.374, "beta": 107.62}, "sites": [["Rb", "2a", 0, 0, 0], ["Rb", "4b", 0.0748, 0.266, 0.5376], ["Tc", "2a", 0.4901, 0, 0.0506], ["Cl", "2a", 0.3648, 0, 0.2698], ["Cl", "2a", 0.611, 0, 0.8365], ["Cl", "2a", 0.877, 0, 0.5996], ["Cl", "4b", 0.1649, 0.3233, 0.1942], ["Cl", "4b", 0.314, 0.174, 0.9005]], "relaxed_in": "r²SCAN+rVV10", "starting_structure": "a calculated one from the Alexandria database"}, "ground_state": {"method": "r²SCAN+rVV10", "program": "dft", "energy_above_hull_meV_per_atom": 90, "magnetic_order": "antiferromagnetic"}, "notes_on_the_results": {"notes": ["Every transition is moved up by 1.08 eV, which makes the least direct gap 3.20 eV, as in HSE06. The band gap in HSE06 is 3.18 eV, and without phonons nothing is absorbed between the two.", "The transition across r²SCAN+rVV10's least direct gap is weak: its Kane energy 2|p|²/m is 0.06 eV, as a mean over polarisations. That is summed over the 2 transitions within about 0.03 eV of the lowest. The first transition at that point whose mean Kane energy is 1 eV or more lies 1.58 eV higher.", "Some polarisation reaches 1 per μm at 3.20 eV, and at 3.29 eV all of them do, a spread of 0.09 eV. The first polarisation lies along b and the last along c, 90° apart.", "Up to 10 eV, the mean ε₂, smoothed by 0.1 eV, has 5 peaks, of which the lowest in energy and the most prominent are 1.1 at 4.1 eV, 3.3 at 4.7 eV, 2.8 at 7.0 eV and 3.1 at 7.7 eV.", "Sunlight (AM1.5G) offers 1.1 mA/cm² above the band gap of 3.18 eV, of which a film 500 nm thick on a mirror, with no reflection at its front, absorbs 1.1. With only the radiative loss of a perfect absorber with that gap, a film's efficiency would be 2.8%."]}, "run_times": {"this_property": ["HSE06 single point with band energies (22 atoms, 15 k-points, bands at 5 k-points, spin-polarised): 58 s on 32 vCPUs (Intel Xeon).", "r²SCAN+rVV10 single point with independent-particle optics (22 atoms, 72 k-points, 36-point k-mesh for the optics, 218 bands, k·p interpolation between the k-points, spin-polarised): 3.8 min on 16 vCPUs (Intel Xeon).", "r²SCAN+rVV10 single point with independent-particle optics (22 atoms, 72 k-points, 1 k-point for the optics, 52 empty bands, spin-polarised): 1.9 min on 16 vCPUs (Intel Xeon).", "Together these used 2.0 vCPU-hours."]}}